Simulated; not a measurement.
{"formula": "CaAl2Si2O7(OH)2·H2O", "space_group": "Cmcm", "property": "the elastic constants, and the bulk, shear and Young's moduli", "method": {"name": "small strains, starting from the crystal as relaxed in SCAN", "program": "VASP 6.6.1", "run_in": "SCAN", "as_run": ["VASP strained the relaxed crystal, in SCAN."], "in_general": "The cell is strained slightly along each independent direction, its atoms are relaxed, and the elastic constants are read from the stresses, in the ground state's own method and magnetic order. The moduli are Hill's means for a dense polycrystal at 0 K. They say how a perfect crystal gives at first, and nothing of when it yields or breaks. Our DFT code, VASP or ABINIT gives the forces and stresses, and our own scripts fit the constants to them. Outside our DFT code they also relax the atoms, and they correct VASP's stress for its cutoff."}, "notes": ["VASP strained the relaxed crystal, in SCAN."], "caution": "Some of these results are doubtful; see the notes after them.", "values": {"bulk_modulus_in_GPa": null, "shear_modulus_in_GPa": null, "Young's_modulus_in_GPa": null}, "structure": {"cell": {"a": 5.805, "b": 8.803, "c": 13.102}, "sites": [["Ca", "4c", 0, 0.1657, 0.25], ["Al", "8d", 0.25, 0.25, 0], ["H", "8f", 0, 0.0346, 0.5647], ["H", "8f", 0, 0.164, 0.6879], ["Si", "8f", 0, 0.4826, 0.6326], ["O", "4c", 0, 0.4503, 0.25], ["O", "4c", 0, 0.8966, 0.25], ["O", "8f", 0, 0.1427, 0.5523], ["O", "8f", 0, 0.3601, 0.0651], ["O", "16h", 0.2298, 0.382, 0.6152]], "relaxed_in": "SCAN", "starting_structure": "a measured one from the Crystallography Open Database"}, "notes_on_the_results": {"notes": ["Stiffness: a strain of about 1% moves atoms by up to 0.25 Å, too far for the stresses to be taken as linear in it, so there are no reliable elastic constants. The crystal is very soft along that motion, or unstable. Atoms of the site O2 move furthest, one of them roughly along a, under the strain ε₃ = −1%, ε₆ = +1.5% (x along a and y in the plane of a and b).", "A linear fit to the stresses all the same gives, in GPa, C₁₁ = 241, C₁₂ = 61.7, C₁₃ = 66.5, C₂₂ = 239, C₂₃ = 79.7, C₃₃ = 303, C₄₄ = 61.8, C₅₅ = 62.8, C₆₆ = −35.8 (atoms relaxed under strains of about 1%, x along a and y in the plane of a and b). By those the crystal would be mechanically unstable. These numbers may be far off, and don't count as results."]}, "run_times": {"this_calculation": ["The learned potential PET-OMat, finite-difference Hessian to precondition DFT's relaxation, 6 runs (38 atoms): 19 to 22 s each on 4 vCPUs (AMD EPYC), summing to 2.1 min.", "VASP, SCAN relaxation in a fixed cell for the elastic constants, 6 runs (38 atoms, 64 k-points): from 17 min (4 steps) to 44 min (15 steps) on 16 vCPUs, summing to 2.8 h.", "Together these used 45 vCPU-hours."]}}